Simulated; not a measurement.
{"formula": "MoGa5", "space_group": "R-3c", "property": "orbital make-up of the electronic states", "method": {"name": "r²SCAN, with Löwdin's projections of the states", "program": "our DFT code", "known_error": "In our tests on 61 crystals, our DFT code and VASP agreed within 0.05 eV on a centre and 1 point on a share nine times in ten, but another choice of orbitals often changes a share by 10 to 60% of itself, and typically moves a centre by 0.1 eV, or by 0.3 for an early metal's d and 0.7 for a metal's p."}, "notes": ["Our DFT code projects the states on free atoms' orbitals, made orthogonal by Löwdin's method, and our own script averages over energy, so counts and shares are approximate.", "A shell's centre is the mean energy of the middle 80% of its filled states, over all its element's atoms, and its marks are the means around their 10% and 90% points. Its count includes its share of the bonds, so a formally empty shell has one too.", "Energies are from the Fermi level, and states are counted down to −17 eV. A shell may have gaps between its marks, so its centre is a mean and needn't be a level. Weight in a distant band can pull a mark far out, and the centre too.", "Densities of states are of both spins, and are converged to about 5%, except beside narrow peaks and in dips. Those at the Fermi level are averaged over about 0.1 eV, so beside a steep edge they take in its tail.", "The rest of the states lies in shells that aren't named, such as most elements' outer s, or in no orbital, as between the atoms. Most metals' empty p shells aren't projected on, so their neighbours' counts and shares take in part of that weight."], "caution": "The crystal's structure or ground state is in some doubt; see the notes after the results.", "structure": {"cell": {"a": 5.083, "c": 25.39}, "sites": [["Mo", "6b", 0, 0, 0], ["Ga", "12c", 0, 0, 0.1735], ["Ga", "18e", 0.3679, 0, 0.25]], "relaxed_in": "r²SCAN", "starting_structure": "a calculated one from the Alexandria database"}, "values": {"filled_shells": {"Mo 4d": {"electrons_per_atom": 5.6, "centre_eV": -2.46, "lower_mark_eV": -5.9, "upper_mark_eV": -0.9}, "Ga 4s": {"electrons_per_atom": 1.0, "centre_eV": -6.58, "lower_mark_eV": -11.0, "upper_mark_eV": -2.2}, "Ga 4p": {"electrons_per_atom": 1.9, "centre_eV": -4.78, "lower_mark_eV": -9.9, "upper_mark_eV": -1.5}}, "states_at_the_fermi_level_per_eV_per_atom": 0.21, "mean_states_per_eV_per_atom_in_ranges_from_the_fermi_level": {"−1.5 to 0 eV": 0.26, "−0.3 to 0 eV": 0.22, "0 to 0.3 eV": 0.24, "0 to 1.5 eV": 0.46}, "shares_at_the_fermi_level_percent": {"Ga 4p": 39, "Mo 4d": 38, "Ga 4s": 21, "the rest": 3}, "states_at_the_fermi_level_per_eV_per_atom_of_its_element": {"Mo 4d": 0.49, "Ga 4s": 0.053, "Ga 4p": 0.099}}, "ground_state": {"method": "r²SCAN", "program": "our DFT code", "energy_above_hull_meV_per_atom": 106, "magnetic_order": "none"}, "notes_on_the_results": {"notes": ["Within 1.5 eV of the Fermi level the density of states, per eV and atom and averaged over about 0.1 eV, is highest (0.75) at the lower end of that range. Within 1.5 eV of the Fermi level it is lowest (0.20) at −0.80 eV.", "The remaining notes are on the crystal's structure and ground state.", "Learned potentials relaxed some other structures of this formula and put them higher, and DFT didn't calculate them, so one may still be lower."]}, "run_times": {"this_property": ["Our DFT code, r²SCAN single point with density of states (12 atoms, 8×8×8 k-mesh, 15×15×15 k-mesh for the density of states): 29 s on 16 vCPUs (AMD EPYC)."]}}